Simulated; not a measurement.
{"formula": "Y4CoCr3O12", "space_group": "P-1", "property": "a calculation that gave no result", "of": {"calculation": "magnetocrystalline anisotropy", "settings": {"functional": "r2SCAN", "self-consistent": false}}, "method": {"name": "magnetocrystalline anisotropy, for the crystal as relaxed in r²SCAN+U (U = 2.3 eV on Co and 1 eV on Cr)", "program": "dft"}, "notes": ["The remaining notes are on the crystal's structure and ground state.", "In our tests on oxides, the gap in r²SCAN with a U missed measured ones by 0.5 eV on average, and was about as often too wide as too narrow.", "r²SCAN+U can choose the wrong magnetic order, or give one to a crystal that really has none."], "structure": {"cell": {"a": 5.223, "b": 5.51, "c": 7.506, "alpha": 90.28, "beta": 90.11, "gamma": 90.1}, "sites": [["Y", "2i", 0.0164, 0.4309, 0.2478], ["Y", "2i", 0.4806, 0.9334, 0.2481], ["Co", "1a", 0, 0, 0], ["Cr", "1b", 0, 0, 0.5], ["Cr", "1e", 0.5, 0.5, 0], ["Cr", "1h", 0.5, 0.5, 0.5], ["O", "2i", 0.105, 0.9664, 0.7539], ["O", "2i", 0.1921, 0.7017, 0.0529], ["O", "2i", 0.1926, 0.6978, 0.4471], ["O", "2i", 0.3017, 0.197, 0.0531], ["O", "2i", 0.3065, 0.1976, 0.4462], ["O", "2i", 0.3969, 0.4658, 0.7505]], "relaxed_in": "r²SCAN+U (U = 2.3 eV on Co and 1 eV on Cr)", "starting_structure": "a guess, made by putting other elements into another crystal's structure, and relaxing or resizing it with learned potentials"}, "ground_state": {"method": "r²SCAN+U", "program": "dft", "energy_above_hull_meV_per_atom": 4, "magnetic_order": "ferrimagnetic"}, "notes_on_the_results": {"notes": ["The anisotropy is not settled, since the spins' response to spin–orbit coupling comes out unstable. An unstable response may be the method's fault, or the calculated collinear order may be no minimum."]}, "run_times": {"this_calculation": ["r²SCAN single point with force-theorem magnetic anisotropy, stopped by an error, 3 runs (20 atoms, 48 k-points, spin-polarised): 50 to 97 s each on 16 vCPUs (AMD EPYC), summing to 3.4 min."]}}